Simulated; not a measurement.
{"formula": "ThS2", "space_group": "Pnma", "property": "relaxed structure and ground state", "method": {"name": "SCAN", "program": "VASP 6.6.1", "in_general": "The crystal is relaxed with density functional theory in VASP, a plane-wave PAW code, using SCAN, a meta-GGA functional, with spin. DFT starts from a learned potential's guess (PET-MAD or PET-OMat) where that lies near the starting structure, and from the starting structure too where the guess goes far. A few collinear magnetic orders are tried wherever a moment survives, and the relaxation keeps the starting symmetry unless such an order lowers it. All this is at 0 K, for perfectly ordered crystals, without zero-point energy, spin–orbit coupling, a Hubbard U or long-range dispersion forces. VASP gives the energies, forces and stresses, and our own optimiser moves the atoms and the cell, with the stress corrected for the finite cutoff."}, "notes": ["Thorium has no stable isotope, so this crystal is radioactive."], "values": {"volume_Å3_per_atom": 22.47, "density_g_per_cm3": 7.3, "formation_energy_eV_per_atom": -2.277, "band_gap_eV": 1.42, "least_direct_gap_eV": 1.42, "magnetic_order": "none"}, "structure": {"cell": {"a": 7.268, "b": 4.299, "c": 8.629}, "sites": [["Th", "4c", 0.25, 0.25, 0.1168], ["S", "4c", 0.3609, 0.25, 0.4288], ["S", "4c", 0.4727, 0.25, 0.8357]], "relaxed_in": "SCAN", "starting_structure": "a measured one from the Crystallography Open Database", "before_relaxation": {"space_group": "Pnma", "cell": {"a": 7.267, "b": 4.273, "c": 8.615}, "sites": [["Th", "4c", 0.2474, 0.25, 0.1198], ["S", "4c", 0.3597, 0.25, 0.4302], ["S", "4c", 0.4703, 0.25, 0.8338]]}}, "measured": ["Measured at an unlisted temperature: a = 7.267 Å, b = 4.273 Å and c = 8.615 Å (Zeitschrift für Naturforschung A 39, 778, 1984; COD 7222862). The relaxed volume is 0.8% larger. In the measured cell, the relaxed fractional coordinates put every atom within 0.04 Å of its measured place."], "notes_on_the_results": {"notes": ["Relaxed ThS₂: space group Pnma, 12 atoms in the primitive cell, 22.47 Å³ per atom, 7.30 g/cm³", "Neighbours: Th has 9 S at 2.81 to 3.29 Å. S1 has 4 Th (3 at 2.81 and 1 at 2.86 Å). S2 has 5 Th (1 at 2.92, 2 at 2.98 and 2 at 3.29 Å).", "Formation energy: −2.277 eV per atom, from fcc Th (space group Fm-3m) and orthorhombic S₈ (space group Fddd).", "Magnetism: no moments survive from a start with parallel spins.", "Band gap (SCAN): 1.42 eV, direct, at Γ."]}, "run_times": {"this_calculation": ["VASP, SCAN single point, 2 runs (12 atoms): 2.6 min (24 k-points, spin-polarised, light settings) and 3.3 min (72 k-points) on 4 vCPUs (Intel Xeon).", "The learned potential PET-OMat, finite-difference Hessian to precondition DFT's relaxation (12 atoms): 17 s on 4 vCPUs (Intel Xeon).", "VASP, SCAN relaxation (12 atoms, 24 k-points, 6 steps): 6.6 min on 4 vCPUs (Intel Xeon).", "VASP, SCAN single point with band energies (12 atoms, 32 k-points, bands at 83 k-points): 9.0 min on 4 vCPUs (Intel Xeon).", "Together these used 87 vCPU-minutes."]}}